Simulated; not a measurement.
{"formula": "Cr", "space_group": "Im-3m", "property": "the elastic constants, and the bulk, shear and Young's moduli, in a hybrid", "method": {"name": "small strains in a hybrid, starting from the crystal as relaxed in r²SCANh", "program": "dft", "run_in": "r²SCANh", "in_general": "The crystal is strained slightly along each independent direction, in the hybrid that relaxed it and its own magnetic order. Each cell's atoms are relaxed on a coarse k-mesh, and r²SCAN's change of stress on a fine one corrects for that, except in a magnetic or correlated insulator, or where a strain nearly closes r²SCAN's gap. The moduli are Hill's means at 0 K. The DFT code relaxes the crystal and each strained cell's atoms, and gives the stresses. Our own scripts combine them and fit the constants."}, "caution": "Some of these results are doubtful; see the notes after them.", "structure": {"cell": {"a": 3.023}, "sites": [["Cr", "2a", 0, 0, 0]], "relaxed_in": "r²SCANh", "starting_structure": "a measured one from the Crystallography Open Database"}, "values": {"bulk_modulus_in_GPa": 108, "shear_modulus_in_GPa": 116, "Young's_modulus_in_GPa": 256}, "notes_on_the_results": {"notes": ["The DFT code strained the relaxed crystal in r²SCANh. Its largest moment is 3.02 μB. Its stresses are corrected for a coarse k-mesh by runs of r²SCAN. r²SCAN has next to no gap there, so that correction is rough. With unscreened exchange a metal's shear constants may be further off. HSE06 is poor for d metals. In a magnetic alloy or element, r²SCANh has several states of the d orbitals, and one of lower symmetry may lie below this one. In our tests in HSE06 one did in four of eight such metals, by 0.04 to 0.21 eV per atom.", "Elastic constants in GPa (atoms relaxed under strains of about 2%): C₁₁ = 271, C₁₂ = 26.1, C₄₄ = 111.", "A polycrystal, by Hill's mean: bulk modulus 108 GPa, shear modulus 116 GPa, Young's modulus 256 GPa, Poisson's ratio 0.10.", "With 2,000 k-points on the coarse mesh in place of 1,458, the bulk and shear moduli are 108 and 116 GPa, and single strains' stiffnesses move by up to 1%.", "Held at the hybrid's lattice and not its own, and with its atoms relaxed, r²SCAN gives a bulk modulus of 86.5 GPa and a shear modulus of 107 GPa."], "on_the_method": {"caveats": ["The DFT code strained the relaxed crystal in r²SCANh. Its largest moment is 3.02 μB. Its stresses are corrected for a coarse k-mesh by runs of r²SCAN.", "With 2,000 k-points on the coarse mesh in place of 1,458, the bulk and shear moduli are 108 and 116 GPa, and single strains' stiffnesses move by up to 1%.", "r²SCAN has next to no gap there, so that correction is rough. With unscreened exchange a metal's shear constants may be further off. HSE06 is poor for d metals. In a magnetic alloy or element, r²SCANh has several states of the d orbitals, and one of lower symmetry may lie below this one. In our tests in HSE06 one did in four of eight such metals, by 0.04 to 0.21 eV per atom."]}}, "run_times": {"this_calculation": ["r²SCAN relaxation in a fixed cell for the elastic constants, 3 runs (2 atoms, 27×27×27 k-mesh, spin-polarised, 1 step): 15 to 39 s each on 16 vCPUs (AMD EPYC), summing to 70 s.", "r²SCANh relaxation in a fixed cell for the elastic constants, 3 runs (2 atoms, 1,458 k-points, spin-polarised, 1 step): 55 s to 4.1 min each on 16 vCPUs (AMD EPYC), summing to 7.9 min.", "r²SCAN single point for the elastic constants, 6 runs (2 atoms, spin-polarised): from 2 s (1,458 k-points) to 8 s (27×27×27 k-mesh) on 4 vCPUs (Intel Xeon), summing to 30 s.", "r²SCAN single point for the elastic constants, 2 runs (2 atoms, 27×27×27 k-mesh, spin-polarised): 10 to 26 s each on 16 vCPUs.", "r²SCANh single point for the elastic constants, 2 runs (2 atoms, 2,000 k-points, spin-polarised): 3.9 to 4.3 min each on 16 vCPUs.", "Together these used 4.8 vCPU-hours."]}}